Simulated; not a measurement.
{"formula": "RuP2", "space_group": "Pnnm", "property": "the paramagnet's gap, local moments and mass enhancement, from its d electrons' repulsion", "method": {"name": "DFT+DMFT, starting from the crystal as relaxed in r²SCAN", "program": "w2dynamics 1.1.5; Quantum ESPRESSO 7.5; TRIQS 4.0.2", "settings": {"double_counting": "fixed", "kelvin": 600, "anion_u": true}, "run_in": "r²SCAN+DMFT at 600 K with a fixed double counting", "by_quantity": ["band gap: r²SCAN+DMFT at 600 K with a fixed double counting, paramagnetic"], "in_general": "Dynamical mean-field theory solves open d shells' density–density repulsion by quantum Monte Carlo, without magnetic order, spin–orbit coupling or correlations between atoms. It starts from DFT, with a fixed U lowering anions' p levels. U is from linear response (±0.5 eV), and J 70% of the atom's. Gaps are mostly within 1 eV of measurement (Fe₂O₃'s is nearly doubled), γ within about threefold. Some Mott insulators stay metallic. Its bands are r²SCAN's, or PBEsol's if that loop fails, lets a d count run away or loses a high spin. In our tests, whose pseudopotentials kept their model core charges, its gaps on r²SCAN's and PBEsol's bands differed by up to about 0.8 eV, either way. On r²SCAN's bands with those pseudopotentials, over a third of the high-spin oxides of Mn, Fe and Co didn't settle, and so got no values. On PBEsol's, the fluoride MnF₂'s gap is 2 to 4 eV too narrow. Quantum ESPRESSO gives the bands and U. TRIQS gives the orbitals and lattice sums, and w2dynamics the Monte Carlo, which TRIQS repeats. Our own scripts run the loop, fit the self-energy, and derive gaps, masses and γ.", "caveats": ["A broad band may give none, though it holds many states. The gap is found from a self-energy that is continued from imaginary frequencies, so gaps that differ by under about 0.4 eV may differ only by noise.", "Hund's coupling, the double counting and the use of a U on anions were chosen here to suit measured gaps, masses and heat capacities, perhaps including this crystal's."]}, "values": {"paramagnet's_state_by_DMFT_(insulator_semimetal_bad_metal_damped_metal_or_Fermi_liquid)": "insulator", "paramagnet's_gap_by_DMFT_in_eV": 0.7, "magnetic_ions'_share_of_the_states_at_the_poorer_edge_of_the_gap_by_DMFT_taken_as_0_if_there_is_no_gap_or_a_wide_band_sets_it_in_%": 0, "mass_enhancement_by_DMFT": null, "electronic_heat_capacity_coefficient_γ_by_DMFT_per_formula_unit_in_mJ/(mol_K²)": null, "paramagnet's_largest_lasting_local_moment_along_one_axis_by_DMFT_in_μB": 0.0, "largest_instantaneous_local_moment_along_one_axis_by_DMFT_in_μB": 1.4}, "structure": {"cell": {"a": 5.116, "b": 5.902, "c": 2.896}, "sites": [["Ru", "2a", 0, 0, 0], ["P", "4g", 0.1628, 0.3736, 0]], "relaxed_in": "r²SCAN", "starting_structure": "a measured one from the Crystallography Open Database"}, "notes_on_the_results": {"notes": ["DFT+DMFT of the paramagnet at 600 K, by w2dynamics and TRIQS on Quantum ESPRESSO's r²SCAN bands without spin (with a GGA's pseudopotentials, remade without their model core charges). The p levels are lowered by a fixed U, from linear response in other compounds: 2 eV on P. The d shells have U from linear response in PBEsol and J at 70% of the free atom's: 4.7 and 0.62 eV for Ru. The double counting is fixed at the bands' own d counts, which holds the shells near those, in place of the density's feedback.", "The paramagnet is an insulator, with a gap of 0.7 eV, where the bands have a gap of 0.8 eV. In their nearest 0.5 eV, the main bodies of states are 57% Ru d on the filled side and 55% Ru d on the empty one. They begin 0.4 eV further apart than the gap's edges, so the few states that set it may be of another kind.", "Ru's d shell holds 7.52 electrons with its share of the bonds (7.47 in the bands), and that number fluctuates by ±0.98. Electrons in each orbital (x lies along a, and z at right angles to a and b): eg 1.26; eg (dxz) 1.40; t₂g 1.80; t₂g (dyz) 1.82; t₂g (dz²) 1.24.", "Ru's moment is 1.40 μB at any instant, as a root mean square along one axis, and 0.04 μB of that lasts rather than being screened. Its d states peak at about −1.8, +1.1 and +3.0 eV from the middle of the gap. Its orbitals mix with each other more than the method allows for. Peaks that lie over 1 eV away are rough, and may merge. A broad band may give none, though it holds many states. The gap is found from a self-energy that is continued from imaginary frequencies, so gaps that differ by under about 0.4 eV may differ only by noise."], "on_the_method": {"caveats": ["In their nearest 0.5 eV, the main bodies of states are 57% Ru d on the filled side and 55% Ru d on the empty one. They begin 0.4 eV further apart than the gap's edges, so the few states that set it may be of another kind."]}}, "run_times": {"this_calculation": ["Quantum ESPRESSO, DFPT@PBEsol linear-response Hubbard U with its ground state (6 atoms, 1 perturbed atom, coarse k- and q-meshes): 3.9 min on 16 vCPUs (Intel Xeon)."]}}